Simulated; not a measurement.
{"formula": "NaAlGe", "space_group": "P4/nmm", "property": "relaxed structure and ground state", "method": {"name": "r²SCAN+rVV10", "program": "dft", "in_general": "The crystal is relaxed with density functional theory in a plane-wave PAW code, using r²SCAN+rVV10, with spin. That is r²SCAN, a meta-GGA functional, with the nonlocal rVV10 term for dispersion forces. DFT starts from a learned potential's guess (PET-MAD or PET-OMat) where that lies near the starting structure, and from the starting structure too where the guess goes far. A few collinear magnetic orders are tried wherever a moment survives, and the relaxation keeps the starting symmetry unless such an order lowers it. All this is at 0 K, for perfectly ordered crystals, without zero-point energy, spin–orbit coupling or a Hubbard U."}, "structure": {"origin_choice": 2, "cell": {"a": 4.134, "c": 7.32}, "sites": [["Na", "2c", 0.25, 0.25, 0.3618], ["Al", "2a", 0.75, 0.25, 0], ["Ge", "2c", 0.25, 0.25, 0.7851]], "relaxed_in": "r²SCAN+rVV10", "starting_structure": "a measured one from the Crystallography Open Database", "before_relaxation": {"space_group": "P4/nmm", "origin_choice": 2, "cell": {"a": 4.164, "c": 7.427}, "sites": [["Na", "2c", 0.25, 0.25, 0.382], ["Al", "2a", 0.75, 0.25, 0], ["Ge", "2c", 0.25, 0.25, 0.783]]}}, "values": {"volume_Å3_per_atom": 20.85, "density_g_per_cm3": 3.25, "formation_energy_eV_per_atom": -0.255, "cohesive_energy_eV_per_atom": 3.23, "band_gap_eV": 0.0, "magnetic_order": "none"}, "measured": ["Measured at an unlisted temperature: a = 4.164 Å and c = 7.427 Å (Zeitschrift für Naturforschung B 34, 352, 1979; COD 7221266). The relaxed volume is 2.9% smaller. In the measured cell, the relaxed fractional coordinates put every atom within 0.15 Å of its measured place. One Na atom's 4 nearest Al in the measured crystal lie at a mean of 3.52 Å, and in the relaxed one the same atoms lie at a mean of 3.36 Å. One Na atom's 4 nearest Na in the measured crystal lie at a mean of 3.43 Å, and in the relaxed one the same atoms lie at a mean of 3.56 Å. Either the calculation or the measurement may be at fault, since published coordinates are often much less sure than the cell."], "notes_on_the_results": {"notes": ["Relaxed NaAlGe: space group P4/nmm, 6 atoms in the primitive cell, 20.85 Å³ per atom, 3.25 g/cm³", "Neighbours: Na has 5 Ge (1 at 3.10 and 4 at 3.11 Å), 4 Al at 3.36 Å and 4 Na at 3.55 Å. Al has 4 Ge at 2.60 Å, 4 Al at 2.92 Å and 4 Na at 3.36 Å. Ge has 4 Al at 2.60 Å and 5 Na (1 at 3.10 and 4 at 3.11 Å).", "DFT ends in this structure both from the starting structure and from a learned potential's guess.", "Formation energy: −0.255 eV per atom, from bcc Na (space group Im-3m), fcc Al (space group Fm-3m) and Ge (space group Fd-3m).", "Magnetism: no moments survive from a start with parallel spins.", "Band gap (r²SCAN+rVV10): none, as the valence and conduction bands overlap, by at least 0.18 eV. The density of states at the Fermi level, averaged over about 0.1 eV, is 0.10 per eV per atom."]}, "run_times": {"this_calculation": ["r²SCAN+rVV10 single point, 5 runs (6 atoms): from 3 s (294 k-points, light settings) to 11 s (720 k-points) on 4 vCPUs (AMD EPYC), summing to 41 s.", "r²SCAN+rVV10 relaxation, 2 runs (6 atoms): 9 s (128 k-points, 5 steps) and 11 s (294 k-points, 6 steps) on 4 vCPUs (AMD EPYC).", "r²SCAN+rVV10 single point with band energies, 3 runs (6 atoms, 384 k-points): from 8 s (bands at 160 k-points) to 9 s (bands at 27 k-points) on 4 vCPUs (AMD EPYC), summing to 25 s.", "r²SCAN+rVV10 single point with band energies (6 atoms, 384 k-points, bands at 538 k-points): 5 s on 16 vCPUs (AMD EPYC).", "Together these used 7.1 vCPU-minutes."]}}